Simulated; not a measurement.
{"material": "Y₃Ge₅ on AlGaN₂(0001)", "family": "contacts to nitride semiconductors", "design": {"semiconductor": "AlGaN2", "face": "(0001)", "contact": "Y3Ge5"}, "name": "Y₃Ge₅ on AlGaN₂(0001)", "semiconductor": "AlGaN2", "semiconductor_face": "(0001)", "contact": "Y3Ge5", "contact_structure": "AlB₂ type with ordered vacancies", "contact_space_group": "P-62m", "spin": "none, so any magnetic order is left out", "terminating_element": null, "segregated_element": null, "method": "Periodic cells of alternating semiconductor and contact, each with two interfaces and its own orientation of the contact, which takes the strain. The learned potential PET-MAD chose each cell's endings and arrangement. Our DFT code then relaxed all but the semiconductor's middle in r²SCAN (PAW, 480 eV). A barrier joins r²SCAN's Fermi level to the bulk's HSE06 band edges through the electrostatic potential in that middle, with spin–orbit coupling in the valence edge. It is the named face's, and the interface energy is the mean of that face's and the opposite one's. The interface energy is against the bulk semiconductor and the strained contact, whose strain energy is the learned potential's, at the chemical potentials given, which are in the middle of any range that is left free, and against the pure element for any added atoms. That with no reservoir has each cell at the potentials that favour it least, of those that the two crystals allow with the difference between the two mixed elements held as given. A relaxation has settled once its forces are under 0.12 eV/Å and the next step promises under 0.03 eV, or once they are under 0.35 eV/Å and two steps have gained under 0.03 eV.", "check_against_measurements": {"summary": "This method failed its comparison with measurements on such contacts. Against published electron barriers of 13 contacts on GaN and AlN, it was 1.16 eV off (root mean square), though studies of n-type and p-type layers differ by more than that among themselves. Within one study, the difference between two contacts was 1.00 eV off, which is worse than the 0.42 eV of predicting none. AlGaN₂, BN, most compounds and interface energies are unchecked. That comparison came before the search was made to favour stoichiometric faces, and a rerun of most of its cases was still worse than predicting none. The calculated gaps of GaN and AlN are 3.15 and 5.61 eV, against a measured 3.43 (Liu et al., MRS Proceedings) and 6.02 (Physical Review B 82, 075208, 2010). So these values are this method's, and aren't known to be a real contact's.", "properties": {}}, "notes": ["across this face the ordered alloy is a stack of pure planes, and each face is tried with only three of its four endings, so which parent compound's layer the contact meets, and a surplus of up to a plane, needn't be a preference", "on this polar face the barrier is rough, as the potential's slope in the semiconductor's middle is followed in a straight line to the face", "every interface is clean and at 0 K; the search lets the outer 3 to 4 Å of each crystal mix, which for a reactive metal can take up most or all of the contact, as that may be only 11 Å thick", "the search is short and can miss the lowest arrangement, and the barriers have no image lowering or band bending", "the k-mesh is shifted to leave out the zone's centre, so states at a band's very edge aren't sampled; a negative barrier means that the Fermi level lies in the band, and its size is rough", "VASP supplied the band edges' small steps from the k-mesh to the true extrema, and the spin–orbit shift", "the two mixed elements' chemical potentials differ as the energies of formation of AlN and GaN do, or as nearly as the contact allows", "in choosing the cells, any more or less N than a stoichiometric face has was priced at whichever end of the semiconductor's range of chemical potentials favours it least", "AlGaN₂ is an ordered crystal, which stands for the alloy with equal parts", "the search could add or remove outer atoms, so the element that meets the contact needn't be the one that usually ends this face"], "electron_barrier_eV": 1.65, "hole_barrier_eV": 2.53, "hse06_band_gap_eV": 4.18, "interface_energy_J_per_m2": 0.82, "interface_energy_with_no_reservoir_J_per_m2": 1.26, "values_are": "means over the cells", "cells_without_a_result": 0, "barrier_standard_error_eV": 0.19, "barrier_standard_error_is": "from the 0.27 eV by which such a contact's cells usually scatter", "chemical_potentials_against_the_elements_eV": {"Al": -2.6, "Ga": -0.65, "N": -0.65, "Y": -1.02, "Ge": -0.61}, "cells": [{"contact_face": "(10-10)", "contact_strains_percent": [4.5, -0.3], "area_angstrom2": 60.0, "formula": "Al28Ga35Ge28N63Y19", "electron_barrier_eV": 1.54, "hole_barrier_eV": 2.64, "interface_energy_J_per_m2": 0.87, "rough_electron_barrier_at_the_opposite_face_eV": 1.28, "k_mesh": [4, 4, 1], "largest_force_eV_per_angstrom": 0.047, "relaxation_settled": true, "thickest_mixed_layer_angstrom": 0.0, "contact_atoms": 47, "contact_atoms_over_3.6_angstrom_from_the_semiconductors": 38, "structure_from_the_learned_potential": {"lattice_angstrom": [[-1.573, 8.172, 0.0], [-6.291, -5.448, 0.0], [-1.839, -5.824, 41.103]], "species": ["Y", "Y", "Ge", "Ge", "Ge", "Ge", "Ge", "Y", "Y", "Y", "N", "N", "N", "N", "N", "N", "N", "Ga", "Ga", "Ga", "Ga", "Ga", "Ga", "Ga", "N", "N", "N", "N", "N", "N", "N", "Al", "Al", "Al", "Al", "Al", "Al", "Al", "N", "N", "N", "N", "N", "N", "N", "Ga", "Ga", "Ga", "Ga", "Ga", "Ga", "Ga", "N", "N", "N", "N", "N", "N", "N", "Al", "Al", "Al", "Al", "Al", "Al", "Al", "N", "N", "N", "N", "N", "N", "N", "Ga", "Ga", "Ga", "Ga", "Ga", "Ga", "Ga", "N", "N", "N", "N", "N", "N", "N", "Al", "Al", "Al", "Al", "Al", "Al", "Al", "N", "N", "N", "N", "N", "N", "N", "Ga", "Ga", "Ga", "Ga", "Ga", "Ga", "Ga", "Al", "N", "N", "N", "N", "N", "N", "Al", "Al", "N", "Al", "Al", "Al", "Al", "N", "N", "N", "Ga", "N", "Ga", "N", "N", "Ga", "Ga", "Ga", "Ga", "Ga", "N", "Ge", "Ge", "Ge", "Y", "Y", "Y", "Y", "Ge", "Ge", "Ge", "Ge", "Y", "Y", "Ge", "Ge", "Ge", "Ge", "Ge", "Ge", "Y", "Y", "Y", "Y", "Ge", "Ge", "Ge", "Ge", "Y", "Y", "Ge", "Ge", "Ge", "Ge", "Ge", "Ge", "Y", "Y"], "cartesian_positions_angstrom": [[-4.951, 4.696, -14.905], [-4.125, 0.74, -14.712], [-6.725, 2.263, -14.233], [-5.706, -1.742, -14.16], [-2.319, 3.153, -14.131], [-1.579, -0.925, -14.204], [-4.717, 3.056, -12.586], [-1.331, 5.467, -12.465], [-6.873, -4.033, -12.425], [-3.361, -1.794, -12.024], [-3.13, 5.466, -10.668], [-4.7, 2.72, -10.635], [-1.499, 2.679, -10.603], [-6.307, -5.379, -10.589], [-3.168, -0.074, -10.568], [-6.377, -0.002, -10.551], [-4.706, -2.704, -10.478], [-3.107, 1.765, -9.981], [-6.326, 1.834, -9.942], [-4.686, 4.507, -9.832], [-1.609, 4.456, -9.806], [-1.525, -0.885, -9.844], [-4.82, -0.844, -9.791], [-6.236, -3.6, -9.72], [-3.145, 1.813, -7.976], [-6.287, 1.826, -7.956], [-4.706, 4.532, -7.904], [-1.587, 4.528, -7.888], [-1.563, -0.913, -7.907], [-4.734, -0.897, -7.873], [-6.285, -3.629, -7.828], [-3.143, 0.011, -7.332], [-4.711, 2.706, -7.336], [-6.303, 0.017, -7.312], [-3.147, 5.45, -7.299], [-1.595, 2.711, -7.298], [-7.851, 2.712, -7.302], [-4.704, -2.715, -7.288], [-4.712, -2.722, -5.419], [-6.298, 0.005, -5.435], [-3.143, 0.005, -5.447], [-4.718, 2.719, -5.45], [0.002, -0.005, -5.428], [-1.582, 2.723, -5.425], [-3.149, 5.45, -5.428], [-6.292, -3.632, -4.753], [-1.575, 4.541, -4.75], [-4.717, -0.901, -4.756], [-6.289, 1.817, -4.75], [-1.576, -0.905, -4.752], [-3.15, 1.814, -4.75], [-4.716, 4.534, -4.75], [-6.291, -3.632, -2.798], [-1.573, 4.54, -2.798], [-4.718, -0.908, -2.798], [-6.291, 1.816, -2.798], [-1.573, -0.908, -2.798], [-3.145, 1.816, -2.798], [-4.718, 4.54, -2.798], [-4.718, -2.724, -2.226], [-6.291, 0.0, -2.226], [-3.145, 0.0, -2.226], [-4.718, 2.724, -2.226], [0.0, 0.0, -2.226], [-1.573, 2.724, -2.226], [-3.145, 5.448, -2.226], [-4.718, -2.724, -0.334], [-6.291, 0.0, -0.334], [-3.145, 0.0, -0.334], [-4.718, 2.724, -0.334], [0.0, 0.0, -0.334], [-1.573, 2.724, -0.334], [-3.145, 5.448, -0.334], [-6.291, -3.632, 0.334], [-1.573, 4.54, 0.334], [-4.718, -0.908, 0.334], [-6.291, 1.816, 0.334], [-1.573, -0.908, 0.334], [-3.145, 1.816, 0.334], [-4.718, 4.54, 0.334], [-6.291, -3.632, 2.3], [-1.573, 4.54, 2.3], [-4.718, -0.908, 2.3], [-6.291, 1.816, 2.3], [-1.573, -0.908, 2.3], [-3.145, 1.816, 2.3], [-4.718, 4.54, 2.3], [-4.718, -2.724, 2.872], [-6.291, 0.0, 2.872], [-3.145, 0.0, 2.872], [-4.718, 2.724, 2.872], [0.0, 0.0, 2.872], [-1.573, 2.724, 2.872], [-3.145, 5.448, 2.872], [-4.724, -2.72, 4.777], [-6.291, 0.003, 4.775], [-3.139, 0.006, 4.77], [-4.715, 2.711, 4.773], [-0.0, -0.003, 4.775], [-1.584, 2.725, 4.768], [-3.141, 5.454, 4.776], [-6.308, -3.633, 5.41], [-1.569, 4.535, 5.422], [-4.71, -0.892, 5.415], [-6.291, 1.818, 5.43], [-1.576, -0.9, 5.433], [-3.142, 1.812, 5.444], [-4.715, 4.531, 5.393], [-3.144, 0.007, 8.021], [-4.717, 4.525, 7.354], [-6.314, -3.637, 7.38], [-1.569, 4.528, 7.405], [-1.577, -0.896, 7.428], [-6.289, 1.817, 7.421], [-4.704, -0.882, 7.393], [-4.726, -2.722, 7.837], [-3.154, 5.441, 7.9], [-3.136, 1.805, 7.434], [-6.292, -0.006, 7.948], [0.006, 0.011, 7.961], [-4.7, 2.724, 7.962], [-1.576, 2.719, 7.996], [-3.176, 5.435, 9.787], [-4.747, -2.718, 9.684], [-6.306, -0.02, 9.876], [-4.763, -0.984, 10.506], [-6.264, -5.432, 9.901], [-3.132, 1.851, 10.825], [-1.568, 2.722, 9.938], [-4.676, 2.734, 9.877], [-1.624, 4.557, 10.505], [-4.785, 4.582, 10.411], [-1.514, -0.956, 10.509], [-6.236, 1.822, 10.489], [-6.252, -3.601, 10.525], [-3.142, -0.016, 10.019], [-2.165, 6.098, 12.758], [-4.753, -2.839, 12.534], [-5.868, 1.177, 12.922], [-3.24, -0.315, 13.16], [-4.009, 3.595, 13.269], [-6.742, -1.066, 14.788], [-7.538, 3.026, 14.77], [-2.224, 1.907, 14.798], [-3.17, 5.977, 15.05], [-4.235, -2.696, 15.074], [-4.947, 1.42, 15.276], [-3.066, -0.337, 16.872], [-3.819, 3.717, 16.897], [-0.793, 2.192, 16.878], [-1.096, 6.381, 16.863], [-5.011, 1.391, 18.456], [-4.131, -2.679, 18.509], [-2.401, 1.88, 18.85], [-3.096, 5.994, 18.739], [-6.751, -1.083, 18.973], [-7.543, 3.034, 18.972], [-3.21, -0.393, 20.68], [-3.995, 3.71, 20.682], [-5.85, 1.229, 20.868], [-5.035, -2.861, 20.886], [-2.168, 6.178, 21.104], [-1.368, 2.09, 21.15], [-6.587, -1.032, 22.72], [-7.387, 3.052, 22.743], [-3.874, 1.608, 22.79], [-3.025, -2.47, 22.793], [-2.254, 6.182, 24.423], [-1.497, 2.048, 24.395], [-5.83, 1.244, 24.552], [-4.989, -2.861, 24.586], [-3.979, 3.712, 24.894], [-3.198, -0.392, 24.885]]}, "structure_relaxed_in_r2scan": {"lattice_angstrom": [[-1.573, 8.172, 0.0], [-6.291, -5.448, 0.0], [-1.86, -5.832, 41.087]], "species": ["Y", "Y", "Ge", "Ge", "Ge", "Ge", "Ge", "Y", "Y", "Y", "N", "N", "N", "N", "N", "N", "N", "Ga", "Ga", "Ga", "Ga", "Ga", "Ga", "Ga", "N", "N", "N", "N", "N", "N", "N", "Al", "Al", "Al", "Al", "Al", "Al", "Al", "N", "N", "N", "N", "N", "N", "N", "Ga", "Ga", "Ga", "Ga", "Ga", "Ga", "Ga", "N", "N", "N", "N", "N", "N", "N", "Al", "Al", "Al", "Al", "Al", "Al", "Al", "N", "N", "N", "N", "N", "N", "N", "Ga", "Ga", "Ga", "Ga", "Ga", "Ga", "Ga", "N", "N", "N", "N", "N", "N", "N", "Al", "Al", "Al", "Al", "Al", "Al", "Al", "N", "N", "N", "N", "N", "N", "N", "Ga", "Ga", "Ga", "Ga", "Ga", "Ga", "Ga", "Al", "N", "N", "N", "N", "N", "N", "Al", "Al", "N", "Al", "Al", "Al", "Al", "N", "N", "N", "Ga", "N", "Ga", "N", "N", "Ga", "Ga", "Ga", "Ga", "Ga", "N", "Ge", "Ge", "Ge", "Y", "Y", "Y", "Y", "Ge", "Ge", "Ge", "Ge", "Y", "Y", "Ge", "Ge", "Ge", "Ge", "Ge", "Ge", "Y", "Y", "Y", "Y", "Ge", "Ge", "Ge", "Ge", "Y", "Y", "Ge", "Ge", "Ge", "Ge", "Ge", "Ge", "Y", "Y"], "cartesian_positions_angstrom": [[-4.866, 4.724, -14.912], [-4.07, 0.779, -14.728], [-6.677, 2.28, -14.23], [-5.636, -1.732, -14.131], [-2.217, 3.216, -14.206], [-1.593, -0.867, -14.194], [-4.63, 2.985, -12.591], [-1.293, 5.504, -12.498], [-6.803, -3.997, -12.462], [-3.341, -1.775, -12.036], [-3.134, 5.473, -10.634], [-4.692, 2.724, -10.608], [-1.498, 2.674, -10.573], [-6.302, -5.376, -10.565], [-3.171, -0.084, -10.51], [-6.381, 0.002, -10.527], [-4.71, -2.707, -10.475], [-3.103, 1.761, -9.988], [-6.317, 1.836, -9.947], [-4.692, 4.513, -9.843], [-1.617, 4.461, -9.823], [-1.521, -0.884, -9.84], [-4.822, -0.855, -9.796], [-6.243, -3.605, -9.727], [-3.144, 1.814, -7.951], [-6.288, 1.826, -7.934], [-4.709, 4.536, -7.893], [-1.59, 4.528, -7.88], [-1.561, -0.912, -7.88], [-4.738, -0.901, -7.857], [-6.285, -3.63, -7.816], [-3.145, 0.01, -7.342], [-4.71, 2.708, -7.341], [-6.307, 0.016, -7.321], [-3.147, 5.449, -7.305], [-1.595, 2.712, -7.307], [-7.85, 2.713, -7.304], [-4.706, -2.716, -7.295], [-4.711, -2.723, -5.41], [-6.298, 0.004, -5.426], [-3.144, 0.003, -5.437], [-4.717, 2.72, -5.438], [0.003, -0.005, -5.415], [-1.579, 2.722, -5.417], [-3.148, 5.448, -5.418], [-6.291, -3.632, -4.76], [-1.575, 4.54, -4.757], [-4.718, -0.901, -4.764], [-6.288, 1.816, -4.756], [-1.576, -0.906, -4.76], [-3.149, 1.813, -4.758], [-4.716, 4.533, -4.757], [-6.291, -3.632, -2.798], [-1.573, 4.54, -2.798], [-4.718, -0.908, -2.798], [-6.291, 1.816, -2.798], [-1.573, -0.908, -2.798], [-3.145, 1.816, -2.798], [-4.718, 4.54, -2.798], [-4.718, -2.724, -2.226], [-6.291, 0.0, -2.226], [-3.145, 0.0, -2.226], [-4.718, 2.724, -2.226], [0.0, 0.0, -2.226], [-1.573, 2.724, -2.226], [-3.145, 5.448, -2.226], [-4.718, -2.724, -0.334], [-6.291, 0.0, -0.334], [-3.145, 0.0, -0.334], [-4.718, 2.724, -0.334], [0.0, 0.0, -0.334], [-1.573, 2.724, -0.334], [-3.145, 5.448, -0.334], [-6.291, -3.632, 0.334], [-1.573, 4.54, 0.334], [-4.718, -0.908, 0.334], [-6.291, 1.816, 0.334], [-1.573, -0.908, 0.334], [-3.145, 1.816, 0.334], [-4.718, 4.54, 0.334], [-6.291, -3.632, 2.3], [-1.573, 4.54, 2.3], [-4.718, -0.908, 2.3], [-6.291, 1.816, 2.3], [-1.573, -0.908, 2.3], [-3.145, 1.816, 2.3], [-4.718, 4.54, 2.3], [-4.718, -2.724, 2.872], [-6.291, 0.0, 2.872], [-3.145, 0.0, 2.872], [-4.718, 2.724, 2.872], [0.0, 0.0, 2.872], [-1.573, 2.724, 2.872], [-3.145, 5.448, 2.872], [-4.726, -2.722, 4.767], [-6.296, -0.002, 4.764], [-3.141, 0.002, 4.762], [-4.718, 2.707, 4.763], [-0.004, -0.007, 4.764], [-1.585, 2.721, 4.76], [-3.142, 5.453, 4.766], [-6.309, -3.639, 5.418], [-1.573, 4.53, 5.431], [-4.713, -0.894, 5.424], [-6.297, 1.812, 5.436], [-1.579, -0.903, 5.444], [-3.144, 1.807, 5.451], [-4.717, 4.528, 5.399], [-3.152, 0.0, 8.047], [-4.72, 4.521, 7.339], [-6.319, -3.643, 7.37], [-1.579, 4.523, 7.394], [-1.583, -0.901, 7.419], [-6.3, 1.807, 7.401], [-4.711, -0.886, 7.381], [-4.728, -2.728, 7.856], [-3.164, 5.436, 7.926], [-3.143, 1.799, 7.421], [-6.3, -0.015, 7.969], [0.002, 0.003, 7.983], [-4.714, 2.717, 7.967], [-1.582, 2.713, 8.014], [-3.188, 5.436, 9.801], [-4.743, -2.726, 9.679], [-6.313, -0.03, 9.871], [-4.767, -0.996, 10.547], [-6.267, -5.442, 9.902], [-3.164, 1.87, 10.82], [-1.573, 2.719, 9.937], [-4.702, 2.722, 9.846], [-1.633, 4.558, 10.528], [-4.796, 4.564, 10.464], [-1.522, -0.95, 10.544], [-6.237, 1.808, 10.528], [-6.251, -3.604, 10.54], [-3.146, -0.008, 10.02], [-2.176, 6.135, 12.775], [-4.776, -2.842, 12.498], [-5.908, 1.209, 12.939], [-3.301, -0.28, 13.207], [-3.991, 3.632, 13.322], [-6.734, -0.983, 14.868], [-7.485, 3.066, 14.875], [-2.13, 1.967, 14.756], [-3.183, 6.032, 15.081], [-4.243, -2.648, 15.012], [-4.899, 1.484, 15.334], [-3.032, -0.263, 16.874], [-3.775, 3.762, 16.913], [-0.785, 2.256, 16.886], [-1.011, 6.445, 16.952], [-5.015, 1.452, 18.506], [-4.165, -2.62, 18.503], [-2.36, 1.906, 18.845], [-3.079, 6.033, 18.716], [-6.74, -1.055, 19.013], [-7.553, 3.086, 19.006], [-3.199, -0.362, 20.666], [-3.992, 3.747, 20.65], [-5.795, 1.264, 20.927], [-4.979, -2.834, 20.913], [-2.148, 6.208, 21.069], [-1.303, 2.142, 21.114], [-6.609, -0.995, 22.743], [-7.425, 3.053, 22.774], [-3.737, 1.68, 22.778], [-2.84, -2.386, 22.788], [-2.222, 6.221, 24.438], [-1.459, 2.102, 24.401], [-5.728, 1.269, 24.477], [-4.896, -2.827, 24.494], [-3.95, 3.747, 24.902], [-3.16, -0.342, 24.885]]}}, {"contact_face": "(10-10)", "contact_strains_percent": [4.5, -0.3], "area_angstrom2": 60.0, "formula": "Al28Ga34Ge20N64Y15", "electron_barrier_eV": 1.76, "hole_barrier_eV": 2.43, "interface_energy_J_per_m2": 0.77, "rough_electron_barrier_at_the_opposite_face_eV": 1.41, "k_mesh": [4, 4, 1], "largest_force_eV_per_angstrom": 0.098, "relaxation_settled": true, "thickest_mixed_layer_angstrom": 0.7, "contact_atoms": 35, "contact_atoms_over_3.6_angstrom_from_the_semiconductors": 23, "structure_from_the_learned_potential": {"lattice_angstrom": [[-1.573, 8.172, 0.0], [-6.291, -5.448, 0.0], [2.113, 3.168, 36.829]], "species": ["Y", "Y", "Ge", "Ge", "Ge", "Ge", "N", "Y", "Ge", "Y", "Y", "N", "N", "N", "N", "N", "N", "N", "Ga", "Ga", "Ga", "Ga", "Ga", "Ga", "Ga", "N", "N", "N", "N", "N", "N", "N", "Al", "Al", "Al", "Al", "Al", "Al", "Al", "N", "N", "N", "N", "N", "N", "N", "Ga", "Ga", "Ga", "Ga", "Ga", "Ga", "Ga", "N", "N", "N", "N", "N", "N", "N", "Al", "Al", "Al", "Al", "Al", "Al", "Al", "N", "N", "N", "N", "N", "N", "N", "Ga", "Ga", "Ga", "Ga", "Ga", "Ga", "Ga", "N", "N", "N", "N", "N", "N", "N", "Al", "Al", "Al", "Al", "Al", "Al", "Al", "N", "N", "N", "N", "N", "N", "N", "Ga", "Ga", "Ga", "Ga", "Ga", "Ga", "Ga", "Al", "N", "N", "N", "N", "N", "N", "N", "Al", "Al", "Al", "Al", "Al", "Al", "N", "Ga", "Ga", "N", "N", "N", "Ga", "N", "N", "Ga", "Ga", "N", "Ga", "Y", "Y", "Ge", "Ge", "Ge", "Ge", "Ge", "Y", "Y", "Y", "Y", "Ge", "Ge", "Ge", "Ge", "Y", "Y", "Ge", "Ge", "Ge", "Ge", "Ge", "Ge", "Y", "Y"], "cartesian_positions_angstrom": [[-3.278, 2.053, -15.073], [-6.42, -0.919, -14.863], [-3.154, 5.128, -14.661], [-6.216, 2.054, -14.417], [-6.309, -4.088, -14.214], [-3.28, -1.125, -14.304], [-3.265, 2.468, -12.926], [-4.945, 4.173, -12.49], [-1.594, 3.086, -12.511], [-1.838, 6.534, -12.227], [-4.463, 0.777, -12.123], [-3.156, 5.448, -10.639], [-4.629, -2.805, -10.625], [-1.621, 8.09, -10.575], [-1.524, 2.744, -10.573], [-6.297, 0.082, -10.669], [-4.749, 2.74, -10.538], [-3.206, 0.028, -10.467], [-6.228, -3.686, -9.992], [-1.539, 4.569, -9.877], [-3.115, 1.874, -9.825], [-4.754, -1.021, -9.873], [-6.306, 1.859, -9.797], [-1.662, -0.877, -9.809], [-4.683, 4.561, -9.736], [-6.287, -3.642, -7.968], [-1.568, 4.546, -7.932], [-3.134, 1.833, -7.894], [-4.741, -0.926, -7.921], [-6.289, 1.818, -7.876], [-1.585, -0.917, -7.885], [-4.702, 4.542, -7.842], [-1.548, 2.721, -7.331], [-6.291, -0.002, -7.312], [-0.008, 0.012, -7.322], [-3.164, -0.002, -7.326], [-4.74, -2.734, -7.313], [-4.711, 2.719, -7.285], [-3.128, 5.452, -7.286], [-4.723, -2.725, -5.433], [-6.293, -0.001, -5.434], [-3.154, 0.0, -5.442], [-4.718, 2.722, -5.416], [-0.004, 0.005, -5.438], [-1.567, 2.726, -5.446], [-3.138, 5.448, -5.417], [-6.292, -3.632, -4.752], [-1.569, 4.536, -4.749], [-4.72, -0.908, -4.754], [-6.297, 1.816, -4.754], [-1.576, -0.902, -4.755], [-3.14, 1.816, -4.756], [-4.72, 4.542, -4.752], [-6.291, -3.632, -2.798], [-1.573, 4.54, -2.798], [-4.718, -0.908, -2.798], [-6.291, 1.816, -2.798], [-1.573, -0.908, -2.798], [-3.145, 1.816, -2.798], [-4.718, 4.54, -2.798], [-4.718, -2.724, -2.226], [-6.291, 0.0, -2.226], [-3.145, 0.0, -2.226], [-4.718, 2.724, -2.226], [0.0, 0.0, -2.226], [-1.573, 2.724, -2.226], [-3.145, 5.448, -2.226], [-4.718, -2.724, -0.334], [-6.291, 0.0, -0.334], [-3.145, 0.0, -0.334], [-4.718, 2.724, -0.334], [0.0, 0.0, -0.334], [-1.573, 2.724, -0.334], [-3.145, 5.448, -0.334], [-6.291, -3.632, 0.334], [-1.573, 4.54, 0.334], [-4.718, -0.908, 0.334], [-6.291, 1.816, 0.334], [-1.573, -0.908, 0.334], [-3.145, 1.816, 0.334], [-4.718, 4.54, 0.334], [-6.291, -3.632, 2.3], [-1.573, 4.54, 2.3], [-4.718, -0.908, 2.3], [-6.291, 1.816, 2.3], [-1.573, -0.908, 2.3], [-3.145, 1.816, 2.3], [-4.718, 4.54, 2.3], [-4.718, -2.724, 2.872], [-6.291, 0.0, 2.872], [-3.145, 0.0, 2.872], [-4.718, 2.724, 2.872], [0.0, 0.0, 2.872], [-1.573, 2.724, 2.872], [-3.145, 5.448, 2.872], [-4.706, -2.72, 4.789], [-6.278, 0.0, 4.768], [-3.153, -0.011, 4.761], [-4.727, 2.736, 4.79], [-0.007, -0.007, 4.774], [-1.573, 2.727, 4.775], [-3.156, 5.452, 4.779], [-6.282, -3.636, 5.399], [-1.57, 4.559, 5.396], [-4.713, -0.903, 5.443], [-6.3, 1.809, 5.421], [-1.586, -0.903, 5.431], [-3.152, 1.798, 5.39], [-4.712, 4.548, 5.443], [-4.759, -2.704, 7.966], [-1.567, 4.573, 7.351], [-6.301, 1.798, 7.402], [-1.586, -0.901, 7.399], [-3.157, 1.778, 7.345], [-4.705, -0.912, 7.437], [-6.284, -3.628, 7.374], [-4.706, 4.551, 7.539], [-6.289, -0.023, 7.978], [-1.604, 2.744, 7.808], [-4.707, 2.662, 7.903], [-1.593, 8.169, 7.934], [-3.13, -0.003, 8.039], [-3.071, 5.499, 8.003], [-6.286, -0.044, 9.897], [-6.504, -3.637, 10.332], [-4.663, 4.517, 10.022], [-4.706, 2.669, 9.83], [-1.653, 2.776, 9.632], [-3.077, 5.46, 9.952], [-4.704, -0.85, 10.667], [-0.04, 0.003, 9.808], [-3.148, 0.025, 9.957], [-3.106, 1.868, 10.56], [-6.33, 1.822, 10.406], [-4.763, -2.744, 10.018], [-1.535, 4.439, 10.649], [-1.535, -0.869, 11.285], [-4.905, -3.366, 12.683], [-6.372, 1.654, 12.807], [-1.561, 2.569, 12.578], [-4.239, -0.67, 13.515], [-4.072, 5.356, 14.138], [-1.329, 8.356, 14.503], [-4.108, 2.253, 14.423], [-1.062, 4.924, 14.371], [-1.889, -0.543, 16.28], [-4.889, -3.166, 16.316], [-1.726, 2.576, 16.151], [-4.937, -0.073, 16.245], [-3.446, 4.579, 16.554], [-6.594, 1.849, 16.62], [-4.095, 2.129, 18.248], [-0.929, 4.83, 18.217], [-0.769, 1.469, 18.305], [-3.897, -1.228, 18.35], [-3.636, 4.737, 19.803], [-6.878, 2.208, 19.555], [-1.894, 2.727, 20.218], [-4.977, 0.005, 20.307], [-5.027, -3.061, 20.434], [-1.925, -0.389, 20.473]]}, "structure_relaxed_in_r2scan": {"lattice_angstrom": [[-1.573, 8.172, 0.0], [-6.291, -5.448, 0.0], [2.199, 3.217, 36.814]], "species": ["Y", "Y", "Ge", "Ge", "Ge", "Ge", "N", "Y", "Ge", "Y", "Y", "N", "N", "N", "N", "N", "N", "N", "Ga", "Ga", "Ga", "Ga", "Ga", "Ga", "Ga", "N", "N", "N", "N", "N", "N", "N", "Al", "Al", "Al", "Al", "Al", "Al", "Al", "N", "N", "N", "N", "N", "N", "N", "Ga", "Ga", "Ga", "Ga", "Ga", "Ga", "Ga", "N", "N", "N", "N", "N", "N", "N", "Al", "Al", "Al", "Al", "Al", "Al", "Al", "N", "N", "N", "N", "N", "N", "N", "Ga", "Ga", "Ga", "Ga", "Ga", "Ga", "Ga", "N", "N", "N", "N", "N", "N", "N", "Al", "Al", "Al", "Al", "Al", "Al", "Al", "N", "N", "N", "N", "N", "N", "N", "Ga", "Ga", "Ga", "Ga", "Ga", "Ga", "Ga", "Al", "N", "N", "N", "N", "N", "N", "N", "Al", "Al", "Al", "Al", "Al", "Al", "N", "Ga", "Ga", "N", "N", "N", "Ga", "N", "N", "Ga", "Ga", "N", "Ga", "Y", "Y", "Ge", "Ge", "Ge", "Ge", "Ge", "Y", "Y", "Y", "Y", "Ge", "Ge", "Ge", "Ge", "Y", "Y", "Ge", "Ge", "Ge", "Ge", "Ge", "Ge", "Y", "Y"], "cartesian_positions_angstrom": [[-3.298, 2.03, -15.081], [-6.428, -0.952, -14.867], [-3.169, 5.08, -14.623], [-6.229, 2.034, -14.416], [-6.291, -4.118, -14.253], [-3.309, -1.152, -14.319], [-3.271, 2.447, -12.908], [-4.955, 4.146, -12.509], [-1.595, 3.078, -12.501], [-1.892, 6.593, -12.275], [-4.46, 0.736, -12.165], [-3.145, 5.458, -10.61], [-4.628, -2.806, -10.584], [-1.626, 8.092, -10.545], [-1.522, 2.746, -10.562], [-6.277, 0.077, -10.626], [-4.741, 2.741, -10.512], [-3.201, 0.022, -10.46], [-6.228, -3.686, -9.99], [-1.531, 4.58, -9.893], [-3.118, 1.868, -9.844], [-4.753, -1.016, -9.874], [-6.302, 1.854, -9.807], [-1.658, -0.886, -9.806], [-4.674, 4.556, -9.744], [-6.287, -3.642, -7.948], [-1.569, 4.547, -7.922], [-3.137, 1.831, -7.888], [-4.74, -0.924, -7.904], [-6.291, 1.82, -7.857], [-1.587, -0.916, -7.865], [-4.7, 4.542, -7.831], [-1.55, 2.722, -7.338], [-6.292, -0.001, -7.317], [-0.008, 0.012, -7.322], [-3.164, 0.001, -7.329], [-4.736, -2.734, -7.318], [-4.711, 2.718, -7.292], [-3.127, 5.45, -7.289], [-4.72, -2.726, -5.424], [-6.292, -0.002, -5.425], [-3.153, 0.0, -5.432], [-4.716, 2.721, -5.409], [-0.004, 0.004, -5.425], [-1.567, 2.726, -5.438], [-3.137, 5.447, -5.408], [-6.292, -3.632, -4.757], [-1.568, 4.535, -4.753], [-4.72, -0.909, -4.759], [-6.295, 1.815, -4.759], [-1.576, -0.903, -4.76], [-3.139, 1.815, -4.76], [-4.718, 4.541, -4.757], [-6.291, -3.632, -2.798], [-1.573, 4.54, -2.798], [-4.718, -0.908, -2.798], [-6.291, 1.816, -2.798], [-1.573, -0.908, -2.798], [-3.145, 1.816, -2.798], [-4.718, 4.54, -2.798], [-4.718, -2.724, -2.226], [-6.291, 0.0, -2.226], [-3.145, 0.0, -2.226], [-4.718, 2.724, -2.226], [0.0, 0.0, -2.226], [-1.573, 2.724, -2.226], [-3.145, 5.448, -2.226], [-4.718, -2.724, -0.334], [-6.291, 0.0, -0.334], [-3.145, 0.0, -0.334], [-4.718, 2.724, -0.334], [0.0, 0.0, -0.334], [-1.573, 2.724, -0.334], [-3.145, 5.448, -0.334], [-6.291, -3.632, 0.334], [-1.573, 4.54, 0.334], [-4.718, -0.908, 0.334], [-6.291, 1.816, 0.334], [-1.573, -0.908, 0.334], [-3.145, 1.816, 0.334], [-4.718, 4.54, 0.334], [-6.291, -3.632, 2.3], [-1.573, 4.54, 2.3], [-4.718, -0.908, 2.3], [-6.291, 1.816, 2.3], [-1.573, -0.908, 2.3], [-3.145, 1.816, 2.3], [-4.718, 4.54, 2.3], [-4.718, -2.724, 2.872], [-6.291, 0.0, 2.872], [-3.145, 0.0, 2.872], [-4.718, 2.724, 2.872], [0.0, 0.0, 2.872], [-1.573, 2.724, 2.872], [-3.145, 5.448, 2.872], [-4.709, -2.722, 4.768], [-6.277, -0.001, 4.763], [-3.151, -0.013, 4.756], [-4.727, 2.733, 4.77], [-0.005, -0.008, 4.766], [-1.572, 2.725, 4.768], [-3.154, 5.453, 4.759], [-6.277, -3.636, 5.412], [-1.575, 4.562, 5.406], [-4.712, -0.913, 5.454], [-6.294, 1.81, 5.434], [-1.584, -0.91, 5.442], [-3.158, 1.798, 5.402], [-4.714, 4.548, 5.45], [-4.724, -2.728, 8.012], [-1.577, 4.574, 7.348], [-6.294, 1.805, 7.4], [-1.588, -0.909, 7.397], [-3.167, 1.788, 7.342], [-4.708, -0.924, 7.431], [-6.277, -3.629, 7.371], [-4.709, 4.551, 7.444], [-6.29, -0.022, 7.979], [-1.6, 2.741, 7.811], [-4.707, 2.708, 7.942], [-1.595, 8.165, 7.954], [-3.136, 0.0, 8.042], [-3.118, 5.471, 8.033], [-6.29, -0.037, 9.874], [-6.489, -3.632, 10.343], [-4.653, 4.504, 10.44], [-4.71, 2.707, 9.838], [-1.644, 2.771, 9.622], [-3.103, 5.449, 9.949], [-4.709, -0.851, 10.665], [-0.036, 0.0, 9.818], [-3.155, 0.041, 9.943], [-3.113, 1.883, 10.552], [-6.318, 1.828, 10.424], [-4.752, -2.751, 10.005], [-1.544, 4.456, 10.614], [-1.557, -0.885, 11.28], [-4.983, -3.229, 12.734], [-6.383, 1.666, 12.797], [-1.639, 2.665, 12.554], [-4.31, -0.561, 13.466], [-4.022, 5.423, 13.998], [-1.247, 8.405, 14.517], [-4.154, 2.38, 14.409], [-1.09, 4.995, 14.373], [-1.928, -0.459, 16.173], [-4.867, -3.025, 16.254], [-1.693, 2.628, 16.091], [-4.976, 0.084, 16.23], [-3.441, 4.626, 16.57], [-6.665, 1.975, 16.709], [-4.039, 2.187, 18.234], [-0.908, 4.881, 18.209], [-0.711, 1.494, 18.276], [-3.854, -1.167, 18.332], [-3.616, 4.804, 19.687], [-6.777, 2.201, 19.666], [-1.826, 2.766, 20.196], [-4.922, 0.041, 20.26], [-4.97, -3.038, 20.414], [-1.864, -0.355, 20.445]]}}], "notes_on_the_results": {"notes": ["the search could add or remove atoms at the chemical potentials given, as if from a reservoir, and the interface energy includes what that gained; had the two crystals been their only source, with pure elements left over or the alloy's proportions shifted, the same cells would give 1.26 J/m², or less if those elements reacted in turn"]}, "run_times": ["structure search with the learned potential PET-MAD, 2 runs (161 to 173 atoms): 1,370 to 1,388 s each on 16 vCPUs (AMD EPYC).", "r²SCAN relaxation in our DFT code, 2 runs (161 to 173 atoms): 297 to 361 s each on 16 vCPUs (AMD EPYC, Intel Xeon).", "r²SCAN single point in our DFT code (173 atoms): 1,077 s on 16 vCPUs (AMD EPYC).", "r²SCAN single point in our DFT code (161 atoms): 343 s on 16 vCPUs (Intel Xeon)."]}